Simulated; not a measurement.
{"formula": "TlAgPuS3", "space_group": "Cmcm", "property": "Bader charges", "method": {"name": "r²SCAN, with Bader's analysis of the density", "program": "our DFT code", "known_error": "In our tests on over 100 crystals, our DFT code's and VASP's mean charges of an element differed by 0.01 e in the median, and by about 0.3 e at most, in perchlorates, where our DFT code's match a calculation with all the electrons."}, "notes": ["A Bader charge is not an oxidation state: in a salt it's usually smaller, and in an alloy it also counts how the atoms share the space.", "Our own script averages the atoms' charges, and gives any maximum of the density on a bond between two like atoms of a non-metal or metalloid to those atoms.", "The values leave out spin–orbit coupling.", "The remaining notes are on the crystal's structure and ground state.", "A partly filled 5f shell has several states in r²SCAN, and a calculation can end in one that is up to 0.1 eV per atom above the lowest, with another gap and another ranking of the magnetic orders.", "r²SCAN puts the filled 5f levels of plutonium too high and the empty ones too low, so the real gap may be much wider than r²SCAN's.", "r²SCAN can choose the wrong magnetic order, or give one to a crystal that really has none."], "caution": "The crystal's structure or ground state is in some doubt; see the notes after the results.", "values": {"mean_charges_e": {"Tl": 0.66, "Ag": 0.32, "Pu": 1.93, "S": -0.97}, "mean_basin_volumes_Å3": {"Tl": 30.1, "Ag": 19.2, "Pu": 18.8, "S": 27.2}}, "structure": {"cell": {"a": 4.103, "b": 13.778, "c": 10.589}, "sites": [["Tl", "4c", 0, 0.2727, 0.25], ["Ag", "4c", 0, 0.5657, 0.25], ["Pu", "4a", 0, 0, 0], ["S", "4c", 0, 0.9461, 0.25], ["S", "8f", 0, 0.3734, 0.5318]], "relaxed_in": "r²SCAN", "starting_structure": "a calculated one from the Open Quantum Materials Database"}, "ground_state": {"method": "r²SCAN", "program": "our DFT code", "energy_above_hull_meV_per_atom": 0, "magnetic_order": "ferromagnetic", "kind_of_order_is_decided_in_this_method": false}, "notes_on_the_results": {"notes": ["The remaining notes are on the crystal's structure and ground state.", "The ground state's moments on plutonium are the spins alone, without the orbital moments that spin–orbit coupling brings. The real moments on plutonium, and their order, may be quite different, or they may vanish.", "The magnetic order is undecided, since the lowest states are too close to rank with confidence.", "The gap depends on the order: in r²SCAN and on the same k-points, another state, with opposed spins and no net moment, has a gap that is 0.05 eV wider."]}, "run_times": {"this_property": ["Our DFT code, r²SCAN single point with Bader charges (12 atoms, 144 k-points, spin-polarised): 44 s on 16 vCPUs (Intel Xeon)."]}}